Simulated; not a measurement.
{"fragment": "N2O", "formula": "N2O", "covered_by": "PhMe*, 2 in the cell, or 1.1 a nm²", "abbreviations": {"PhMe": "toluene, C7H8"}, "face": "Mo(110)", "about": "Part of a network of reactions for the thermal atomic layer deposition of Mo on itself. The slab was cut from the crystal at rev-vdW-DF2's lattice (a = 3.149 Å), and is 6.7 Å thick, with its lowest 50% of atoms held. In rev-vdW-DF2's tests of this slab with Cl, CO and an adatom, a finer k-mesh than the energies' moved an energy of adsorption by up to 0.03 eV (1.5%), a wider cell (where the site was the same) by 0.02 eV (0.8%), and more held layers by 0.02 eV (0.9%), where the percentages are of those energies' mean size. ", "method": "Plane-wave PAW DFT in our DFT code. rev-vdW-DF2 made the structures and vibrations, from starts that learned potentials proposed, and r²SCAN+rVV10, optB88-vdW and RPBE are single points on those structures. optB88-vdW is close kin to rev-vdW-DF2, so their agreement shows little. RPBE has no dispersion, so it binds large fragments too weakly, to the slab and to each other. A star marks what is adsorbed. Energies are electronic, with no zero-point energy unless they say so. PET-MAD ran with D3 dispersion. The slab is Mo100, with its lowest 50 atoms held, in a cell of 1.75 nm² by 25 Å, with a dipole correction. Its k-mesh is 2×2 shifted for structures and 3×3 for energies, which are extrapolated from a Gaussian smearing of 0.2 eV. Each energy had a search for lower electronic states. rev-vdW-DF2's also tested for a magnet, and the other methods have spin only where it found one. In a bond or a structure the slab's atoms are marked (s) and the layer's (l), and z is from the slab's highest atom under the layer alone. Atoms count as bonded within 1.22 times the sum of their covalent radii plus 0.1 Å, and hollows of different stacking aren't told apart. Wavenumbers are with the slab held still, so by the reduced mass the stretch of a bond to one of its atoms is too low, by up to about half where that atom is much the lighter. The layer is held still too, so the stretch of a heavy atom's bond to one of its light atoms can be several times too low. The layer's copies are spectators, and whatever the equation names is added to them. Every structure has that same count, which stay whole on the slab but are arranged anew, and its energy is taken against the layer alone, as its own search arranged it, which needn't be the lowest way. What is added can squeeze the spectators into the rest of a small cell, which can cost more than on a wide face at this coverage. Only a metal atom that is added, bare or in a complex, may bond to spectators, and not if one of its ligands is their like. Any other bond to one counts as another species, and so as another step. Whether such a layer would form, or last at a process's temperature, isn't tested here.", "the_layer_alone_in_rev-vdW-DF2": {"copies_by_their_bonds": {"C to 1 Mo (×3); C to 2 Mo (×2); C to 3 Mo": 2}}, "known_errors": ["Against 9 binding energies of H, O and small molecules on Ru, Rh and Ir, derived from measurements, the mean absolute error was 0.33 eV (29% of the mean size) in rev-vdW-DF2, 0.49 (43%) in r²SCAN+rVV10, 0.33 (29%) in optB88-vdW and 0.29 (25%) in RPBE. In rev-vdW-DF2, all of them were too strong. RPBE's error is mostly that of NH₃ and two alkanes, which it binds too weakly or not at all. In rev-vdW-DF2, 7 differences between them of over 0.2 eV (0.61 on average) were 25% off, and 100% had the right sign. So rev-vdW-DF2 missed our pass mark (0.2 eV and 25%, with differences under 50% off and 85% right in sign). Trends between faces are barely tested. No measured case had a halogen, a precursor or a large ligand, or was on Mo or a compound.", "That check is of clean faces. Among spectators only two values were checked, water's binding among O on Ru and CO's barrier to burning among O on Rh (with 0.44 of a layer, against the measured 0.5), and the mean absolute error was 0.18 eV (20% of the mean size) in rev-vdW-DF2, 0.33 (37%) in r²SCAN+rVV10, 0.18 (21%) in optB88-vdW and 0.27 (30%) in RPBE. These are too few for a pass.", "A lower arrangement may exist. A fragment that is no step's reactant has seldom had such a start.", "Of 161 random states and tops on covered faces, a search twice as long from another seed found one lower by over 0.1 eV for 29 (18%), by 1.12 eV at most, and only a higher one for 25. It found one for 1 of the 2 that had none.", "In 14 random cases with no spin in the narrower cells, VASP's r²SCAN+rVV10 gave the saddles' heights over their two ends within 0.008 eV of this program's on average (1.0% of their mean size), and 0.04 eV at worst."], "search": "The learned potential PET-MAD relaxed 56 starts, and then 32 changes to the lowest. The starts brought the free molecule down onto the layer or into a hole in it, or took its poses from the clean face, so a lower form may lie behind a barrier. Some were set aside, as it broke up (15 starts). Another learned potential relaxed the lowest again. DFT relaxed 3 of the proposed structures.", "reaction": "N2O(g) → N2O*", "its_energy_eV": {"covered": {"rev-vdW-DF2": -2.4, "r²SCAN+rVV10": -2.59, "optB88-vdW": -2.38, "RPBE": -1.52, "range": "1.07 eV, 48% of their mean size (0.21 eV without RPBE)", "signs": "agree"}}, "entrance": "PET-MAD pressed the molecule through the layer onto the slab and lifted it off in several ways, and DFT relaxed only the highest point of the lowest one or two, with the height of its centre held and springs that keep its bonds from stretching far, which can raise it. A point whose layer then moved by over 0.8 Å is passed over, so the easiest way in may be lower. It lay 5.7 Å from the slab, and at -0.13 eV against the free molecule in rev-vdW-DF2. So no clear barrier over the gas was seen, but the potential may hide one further in. The layer moved by up to 0.3 Å in that relaxation, so a point further in may lie higher.", "in_rev-vdW-DF2": {"bonded": "N to 3 Mo (×2)", "bonds_to_the_slab_Å": {"N1–Mo(s)": [2.09, 2.1, 2.1], "N2–Mo(s)": [2.12, 2.43, 2.51]}, "own_bonds_Å": {"N1–N2": 1.47, "N2–O3": 1.24}, "bader_charge_e": -1.48, "bader_charges_e": {"N1": -0.9, "N2": -0.09, "O3": -0.49}, "work_function_eV": {"the_layer_alone": 3.99, "with_it": 4.17}, "wavenumbers_cm-1": "51 175 203 355 371 422 488 674 1297", "to_the_nearest_spectators_Å": ["O3–H(l) 2.90", "N1–H(l) 4.62"], "structure_Å": "N1 0.00 0.00 1.12; N2 -1.11 0.87 1.56; O3 -1.28 1.09 2.77; Mo(s) -1.37 -0.99 -0.11; Mo(s) 1.42 -1.00 -0.06; Mo(s) 0.48 1.63 -0.12; Mo(s) -2.29 1.60 -0.05; H(l) -2.53 3.70 2.66; H(l) 4.36 -1.15 2.15"}, "notes": ["On the clean face it relaxed to N2* + O*.", "Some of the clean face's values are from a cell of another width."], "doubts": ["Some of these results are doubtful; see the notes after them."], "notes_on_the_results": {"doubts": ["In rev-vdW-DF2 2 of 3 starts of N2O* didn't stay as they were. The lowest of those became N2* + O*, 2.55 eV below the given state, which may be short-lived.", "On PET-MAD 15 of 56 starts of N2O* broke up, so it may split where it reaches the slab, as most of those starts put it in a ready hole in the layer. Its state is only the lowest that stayed whole."]}, "run_times": ["a search for a fragment's layers with the learned potential PET-MAD (175 atoms): 1,630 s on 16 vCPUs (AMD EPYC).", "anneals by molecular dynamics, and relaxations with a learned potential, and not DFT (130 atoms): 56 s on one shared H100.", "relaxations with a learned potential, and not DFT, 2 runs (130 to 133 atoms): 1 to 2 s each on one shared H100.", "rev-vdW-DF2 relaxation of a slab in our DFT code, 7 runs (130 to 133 atoms): 280 to 611 s each on 16 vCPUs (AMD EPYC).", "rev-vdW-DF2 single point on a slab in our DFT code, with a search for lower electronic states, 3 runs (130 to 133 atoms): 67 to 724 s each on 16 vCPUs (AMD EPYC).", "a search for a fragment's poses with the learned potential PET-MAD (103 atoms): 1,418 s on 16 vCPUs (Intel Xeon).", "a search for a fragment's poses among spectators with the learned potential PET-MAD (133 atoms): 1,112 s on 16 vCPUs (AMD EPYC).", "r²SCAN+rVV10 single point on a slab in our DFT code, with a search for lower electronic states, 3 runs (130 to 133 atoms): 315 to 367 s each on 16 vCPUs (AMD EPYC).", "optB88-vdW single point on a slab in our DFT code, with a search for lower electronic states, 3 runs (130 to 133 atoms): 108 to 125 s each on 16 vCPUs (AMD EPYC).", "RPBE single point on a slab in our DFT code, with a search for lower electronic states, 3 runs (130 to 133 atoms): 115 to 348 s each on 16 vCPUs (AMD EPYC, Intel Xeon).", "rev-vdW-DF2 force constants of an adsorbate by finite differences in our DFT code (133 atoms): 1,254 s on 16 vCPUs (Intel Xeon).", "rev-vdW-DF2 relaxation with a molecule's height held in our DFT code, with the learned potential PET-MAD choosing the steps, 2 runs (133 atoms): 445 to 543 s each on 16 vCPUs (Intel Xeon).", "a run of our DFT code that needed more memory (133 atoms): 541 s on 16 vCPUs (Intel Xeon).", "rev-vdW-DF2 single point on a slab in our DFT code, with a search for lower electronic states (133 atoms): 343 s on 32 vCPUs (AMD EPYC)."]}